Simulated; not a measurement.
{"formula": "Dy2Se3", "space_group": "Pnma", "property": "effective masses", "method": {"name": "r²SCAN without spin–orbit coupling or phonons, as the bare bands' conductivity masses, averaged over each edge's carriers at 300 K", "program": "Our DFT code and BoltzTraP2 26.3.1", "known_error": "We have no test with 4f electrons in the core, and in our tests against HSE06 with spin–orbit coupling, r²SCAN's mean masses were 8% off for the electrons of 12 semiconductors and 13% off for the holes of nine, which were mostly too light."}, "notes": ["A carrier's mass is the harmonic mean over directions.", "The distance to the next band is the least at one k-point, among the states within 0.1 eV of the edge.", "Real 4f levels, which are left out, can lie within the gap, and then take the place of a band edge.", "The remaining notes are on the crystal's structure and ground state.", "A real form can lie above another if it is made at high pressure or temperature. DFT can also misrank two forms, as r²SCAN puts rutile above anatase, and hcp Co above bcc.", "Dy is calculated as trivalent, with its 4f electrons held in the core, so their moment and levels are left out. Its PAW file is pslibrary's, regenerated with an added f projector that was set by agreement with VASP."], "values": {"electron_mass_mₑ": 0.43, "electron_masses_by_direction_mₑ": {"along b": 0.35, "along c": 0.45, "along a": 0.52}, "electron_density_of_states_mass_mₑ": 0.43, "effective_density_of_conduction_states_at_300_K_per_cm3": 7e+18, "conduction_bottom_at": "Γ", "distance_to_the_next_conduction_band_eV": 0.79, "hole_mass_mₑ": 0.64, "hole_masses_by_direction_mₑ": {"along c": 0.36, "along a": 0.73, "along b": 1.7}, "hole_density_of_states_mass_mₑ": 0.72, "effective_density_of_valence_states_at_300_K_per_cm3": 1.5e+19, "valence_top_at": "Γ", "distance_to_the_next_valence_band_eV": 0.23}, "structure": {"cell": {"a": 11.095, "b": 4.008, "c": 10.974}, "sites": [["Dy", "4c", 0.0128, 0.25, 0.1871], ["Dy", "4c", 0.1931, 0.25, 0.5022], ["Se", "4c", 0.1186, 0.25, 0.944], ["Se", "4c", 0.2741, 0.25, 0.1947], ["Se", "4c", 0.4546, 0.25, 0.8738]], "relaxed_in": "r²SCAN", "starting_structure": "a calculated one from the Materials Project"}, "ground_state": {"method": "r²SCAN", "program": "our DFT code", "energy_above_hull_meV_per_atom": 25, "magnetic_order_without_4f_moments": "none"}, "notes_on_the_results": {"notes": ["The remaining notes are on the crystal's structure and ground state.", "The crystal lies 25 meV per atom above another structure of this formula, one built by analogy with a form of Y₂Se₃, in space group Fddd.", "At its size, the gap in r²SCAN is typically 20 to 40% too narrow, by our tests, and can be under half the real one."]}, "run_times": {"this_property": ["Our DFT code, r²SCAN single point with band energies, 6 runs (20 atoms, 48 k-points): from 17 s (bands at 28 k-points) to 55 s (bands at 320 k-points) on 16 vCPUs (AMD EPYC), summing to 4.1 min.", "BoltzTraP2, band interpolation and Boltzmann transport (20 atoms, 6 bands, 521 irreducible k-points): 10 s on 4 vCPUs (Intel Xeon).", "Together these used 67 vCPU-minutes."]}}